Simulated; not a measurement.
{"formula": "LaIrGe", "space_group": "I4_1md", "property": "surface energy and work function", "of": {"face": "(1 1 2)", "terminations": ["Ir, with La at 0.53 Å beneath it as cut", "Ge, with La at 0.44 Å beneath it as cut"]}, "method": {"name": "r²SCAN on a slab", "program": "dft", "known_error": "In our r²SCAN tests, work functions were 0.2 eV too low on average and up to 0.7 (37 faces of 16 crystals), and five elements' mean surface energies within 21% of measurement; compounds' are untested."}, "notes": ["The surface stress is rough: in our test on one face of a metal, it went from 0.8 to 1.9 N/m with the mesh and the thickness.", "The cut breaks 12.5 La–Ge (3.28 to 3.29 Å), 12.5 La–Ir (3.12 to 3.37 Å) and 4.2 Ir–Ge (2.45 Å) bonds per nm², for the two new faces together.", "The slab's two sides differ, so its energy and stress are their means, and any pair of numbers is in the order of the terminations.", "The slab is bare and stoichiometric. A learned potential (PET-OMat) chose its cut and starting positions, from which r²SCAN relaxed it, with its middle held. A reconstruction may have been missed, and no other thickness was tried.", "The values leave out spin–orbit coupling.", "The remaining notes are on the crystal's structure and ground state.", "A real form can lie above another if it is made at high pressure or temperature. DFT can also misrank two forms, as r²SCAN puts rutile above anatase, and hcp Co above bcc."], "structure": {"cell": {"a": 4.373, "c": 14.241}, "sites": [["La", "4a", 0, 0, 0], ["Ir", "4a", 0, 0, 0.406], ["Ge", "4a", 0, 0, 0.5784]], "relaxed_in": "r²SCAN", "starting_structure": "a calculated one from the Materials Project", "slab": {"atoms": 30, "thickness_A": 14.2, "surface_cell": {"a": 6.18, "b": 7.76, "gamma": 90.0}}}, "values": {"mean_surface_energy_J_per_m2": 1.1, "work_function_eV": [3.5, 3.7], "mean_tensile_surface_stress_averaged_over_directions_N_per_m": 0.4, "outer_atoms_move_out_from_slab_middle_A": [{"Ir": -0.43}, {"Ge": -0.09}]}, "ground_state": {"method": "r²SCAN", "program": "dft", "energy_above_hull_meV_per_atom": 6, "magnetic_order": "none"}, "notes_on_the_results": {"notes": ["The remaining notes are on the crystal's structure and ground state.", "The crystal lies 6 meV per atom above another structure of this formula, one built by analogy with a form of LaIrSi, in space group P2_13."]}, "run_times": {"this_property": ["The learned potential PET-OMat, first guess at the structure, which DFT may not use (6 atoms): 11 s on 4 vCPUs (AMD EPYC).", "The learned potential PET-OMat, screening and relaxations of candidate slabs, 3 runs (at most 112 atoms): from 27 s (1 face) to 1.8 min (12 faces) on 16 vCPUs (Intel Xeon), summing to 2.8 min.", "r²SCAN relaxation in a fixed cell, 5 runs (cell with vacuum): from 23 s (12 atoms, 81 k-points, 5 steps) to 4.1 min (48 atoms, 27 k-points, 7 steps) on 16 vCPUs (AMD EPYC), summing to 9.2 min.", "r²SCAN single point, 7 runs: from 22 s (12 atoms, 169 k-points, cell with vacuum) to 3.0 min (48 atoms, 52 k-points, cell with vacuum) on 16 vCPUs (AMD EPYC), summing to 9.1 min.", "r²SCAN single point, 3 runs (6 atoms): from 97 s (1,690 k-points) to 2.6 min (1,456 k-points) on 4 vCPUs (AMD EPYC), summing to 6.8 min.", "Together these used 6.1 vCPU-hours.", "These runs were for 5 cuts of its faces together."]}}